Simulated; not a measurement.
{"formula": "CuHg2AlTe4", "space_group": "Pmn2_1", "property": "spin–orbit splittings at the band edges", "method": {"name": "r²SCAN with spin–orbit coupling", "program": "dft", "known_error": "In our tests on 11 semiconductors with no atom heavier than tellurium, r²SCAN's split-off energies were typically 5% under the measured ones (in Carrier and Wei, arXiv:cond-mat/0403409), while its gaps are usually too narrow, and its spin splittings have had only one test against measurement (Sakano et al., arXiv:1205.3005)."}, "notes": ["The bands, and so the gap, were made self-consistent with spin–orbit coupling, with no atom moved.", "The remaining notes are on the crystal's structure and ground state.", "The ground state's two gaps alone don't show whether spin–orbit coupling has inverted the bands.", "r²SCAN+rVV10 puts Cu's and Ag's filled d levels too high, so such a compound's gap is typically 0.6 to 1.1 eV too narrow, and can close.", "With spin–orbit coupling a gap in r²SCAN+rVV10 is usually too narrow, unless the bands are inverted, so it needn't be nearer the real one than the gap without."], "caution": "Some of these results are doubtful; see the notes after them.", "structure": {"cell": {"a": 8.759, "b": 7.67, "c": 7.291}, "sites": [["Cu", "2a", 0, 0.1573, 0], ["Hg", "4b", 0.2474, 0.3284, 0.4914], ["Al", "2a", 0, 0.8327, 0.4997], ["Te", "2a", 0, 0.1449, 0.6473], ["Te", "2a", 0, 0.8521, 0.1395], ["Te", "4b", 0.2441, 0.3189, 0.1048]], "relaxed_in": "r²SCAN+rVV10", "starting_structure": "a calculated one from the Alexandria database"}, "values": {"r²SCAN_gap_without_the_coupling_eV": 0.54, "r²SCAN_gap_with_the_coupling_eV": 0.35, "valence_top_at": "Γ", "conduction_bottom_at": "Γ", "valence_spin_splitting_meV": 1, "valence_spin_splitting_coefficient_α_eV_Å": 0.29, "conduction_spin_splitting_meV": 4, "conduction_spin_splitting_coefficient_α_eV_Å": 0.57}, "ground_state": {"method": "r²SCAN+rVV10", "program": "dft", "energy_above_hull_meV_per_atom": 7, "magnetic_order": "none"}, "notes_on_the_results": {"notes": ["In so narrow a gap the coupling may have inverted the bands, which this calculation doesn't check.", "r²SCAN's gap with the coupling, 0.35 eV, is well under HSE06's with spin–orbit coupling, 0.77, which can make the spin splittings many times too large.", "Without the coupling, the valence edge at Γ has three levels within 155 meV. With it, the second pair of levels there lies 100 meV lower than the first, and the third 638 meV lower. The closest fit to one threefold level has a split-off energy of 575 meV. That doesn't count as a value, since without the coupling another level lies 565 meV lower, and the coupling here may be strong enough to mingle the two.", "Without the coupling, the conduction edge isn't a threefold level that lies clear of the other bands, so it gets no split-off energy.", "Spins at the valence edge: the band's two branches lie 1.1 meV apart. Near Γ they part by 2αk, with a linear coefficient α of 0.29 eV Å along [1 0 0], 0.19 along [0 1 0], and next to nothing at right angles to both. The spins circle round the point at right angles to k, in Rashba's pattern. Their component along any one axis makes up at most 75% of their squared length, with each direction of k weighted by its splitting squared. But the spin–orbit field that splits the branches keeps less to one axis than the spins do, since they follow it more fully along some axes than along others. The field's share, which is the largest α² over the sum of α² along α's three principal axes, is 70%, and counts as the overall share.", "Spins at the conduction edge: the band's two branches lie 4.2 meV apart. The edge lies 0.004 Å⁻¹ from Γ, where time reversal makes them meet, and 1.1 meV lower than the band there. Near Γ they part by 2αk, with a linear coefficient α of 0.57 eV Å along [1 0 0], 0.40 along [0 1 0], and next to nothing at right angles to both. The spins circle round the point at right angles to k, in Rashba's pattern. Their component along any one axis makes up at most 67% of their squared length, with each direction of k weighted by its splitting squared."]}, "run_times": {"this_property": ["r²SCAN single point, 2 runs (16 atoms): 32 s (24 k-points) and 91 s (96 k-points) on 4 vCPUs.", "r²SCAN single point with band energies (16 atoms, 48 k-points, bands at 74 k-points): 66 s on 16 vCPUs (Intel Xeon).", "r²SCAN single point with band energies (16 atoms, 48 k-points, bands at 4 k-points): 1.7 min on 4 vCPUs (Intel Xeon).", "r²SCAN+SOC single point with band energies (16 atoms, 36 k-points, with a search for the band edges): 37 min on 16 vCPUs (AMD EPYC).", "Together these used 10 vCPU-hours."]}}